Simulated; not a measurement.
{"formula": "La2Cu2AsO2Se", "space_group": "P4mm", "property": "electric field gradients and quadrupole couplings", "method": {"name": "r²SCAN", "program": "dft", "known_error": "In our tests on 74 crystals, 83 quadrupole couplings of various elements lay typically 10% from the measured ones, and within 25% four times in five, though small ones can be far off."}, "notes": ["The gradients are for atoms at rest. Vzz is the tensor's principal value of largest size. A coupling is the size of eQVzz/h, for the isotope's tabulated quadrupole moment Q (Stone, IAEA, INDC(NDS)-0833, 2021). A site's number counts its element's sites in the structure's order."], "caution": "Some of these results are doubtful; see the notes after them.", "values": {"sites": {"La1": {"Vzz_1e21_V_per_m2": 7.28, "asymmetry": 0.0, "isotope": "139La", "quadrupole_coupling_size_MHz": 36.3, "highest_NQR_line_MHz": 7.77}, "La2": {"Vzz_1e21_V_per_m2": 4.87, "asymmetry": 0.0, "isotope": "139La", "quadrupole_coupling_size_MHz": 24.2, "highest_NQR_line_MHz": 5.2}, "Cu": {"Vzz_1e21_V_per_m2": -1.27, "asymmetry": 0.99, "isotope": "63Cu", "quadrupole_coupling_size_MHz": 6.76, "highest_NQR_line_MHz": 3.89}, "As": {"Vzz_1e21_V_per_m2": -13.3, "asymmetry": 0.0, "isotope": "75As", "quadrupole_coupling_size_MHz": 100, "highest_NQR_line_MHz": 50.2}, "O": {"Vzz_1e21_V_per_m2": 0.77, "asymmetry": 0.1, "isotope": "17O", "quadrupole_coupling_size_MHz": 0.478, "highest_NQR_line_MHz": 0.143}, "Se": {"Vzz_1e21_V_per_m2": -5.32, "asymmetry": 0.0}}}, "structure": {"cell": {"a": 4.019, "c": 9.055}, "sites": [["La", "1a", 0, 0, 0], ["La", "1b", 0.5, 0.5, 0.2762], ["Cu", "2c", 0.5, 0, 0.6302], ["As", "1a", 0, 0, 0.4798], ["O", "2c", 0.5, 0, 0.1371], ["Se", "1b", 0.5, 0.5, 0.806]], "relaxed_in": "r²SCAN", "starting_structure": "a calculated one from the Open Quantum Materials Database"}, "ground_state": {"method": "r²SCAN", "program": "dft", "energy_above_hull_meV_per_atom": 51, "magnetic_order": "none"}, "notes_on_the_results": {"notes": ["By Löwdin's projections, Cu's d orbitals hold 9.74 electrons, and dxy + dx²−y² − (dxz + dyz)/2 − dz² is −0.07, with z along the axis of Vzz. These counts move charge from anions to cations, so they compare only between sites with like neighbours, and to about 0.03 electron. A positive imbalance makes Vzz more positive, but uneven p orbitals, which aren't counted, often outweigh it.", "At La1, La2, As, O and Se, a coarser mesh of k-points may change the gradient by up to a quarter, or by 0.04 × 10²¹ V/m² where it is small.", "Where the asymmetry is near 1, Vzz's sign and axis say little."]}, "run_times": {"this_property": ["r²SCAN single point with electric field gradients (8 atoms, 2,700 k-points): 28 s on 16 vCPUs (AMD EPYC).", "r²SCAN single point with electric field gradients (8 atoms, 1,210 k-points): 47 s on 4 vCPUs (AMD EPYC).", "r²SCAN single point (8 atoms, 576 k-points): 34 s on 4 vCPUs (AMD EPYC).", "Together these used 13 vCPU-minutes."]}}